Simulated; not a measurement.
{"formula": "TlU2Se6", "space_group": "Immm", "property": "electric field gradients and quadrupole couplings", "method": {"name": "r²SCAN+rVV10", "program": "dft", "known_error": "In our tests on 74 crystals, none a known magnet or with a U, 83 quadrupole couplings lay typically 10% from the measured ones, but small ones can be far off, and in four salts with nearly degenerate d orbitals Fe's Mössbauer splittings were mostly 1.6 to 3 times too large."}, "notes": ["The gradients are for atoms at rest. Vzz is the tensor's principal value of largest size. A site's number counts its element's sites in the structure's order.", "Spin–orbit coupling is left out, which can move the gradients at and beside Tl and U. In our tests it moved some heavy elements' by next to nothing, and Bi's in Bi₂Se₃ by over half.", "We haven't compared a gradient at Tl with measurement, so the known error doesn't cover it.", "The gradients are those of the magnetic state, whose order, uneven filling of the orbitals or slight distortion can give a site a gradient or an asymmetry that the structure's symmetry forbids. Where it makes a site's atoms differ, the largest is given.", "The remaining notes are on the crystal's structure and ground state.", "A partly filled 5f shell has several states in r²SCAN, and a calculation can end in one that is up to 0.1 eV per atom above the lowest, with another gap and another ranking of the magnetic orders.", "The ground state's moments on uranium are the spins alone, without the orbital moments that spin–orbit coupling brings. The real moments on uranium, and their order, may be quite different, or they may vanish.", "r²SCAN puts the filled 5f levels of uranium too high and the empty ones too low, which can close a gap.", "r²SCAN+rVV10 can give a metal moments that are too large, or that the real one lacks, and can choose the wrong order."], "caution": "Some of these results are doubtful; see the notes after them.", "values": {"sites": {"Tl": {"Vzz_1e21_V_per_m2": 4.84, "asymmetry": 0.24}, "U": {"Vzz_1e21_V_per_m2": null}, "Se1": {"Vzz_1e21_V_per_m2": 1.12, "asymmetry": 0.25, "Vzz_axis": "along b"}, "Se2": {"Vzz_1e21_V_per_m2": 39.5, "asymmetry": 0.03, "Vzz_axis": "towards a neighbouring Se"}}}, "structure": {"cell": {"a": 4.06, "b": 5.513, "c": 21.764}, "sites": [["Tl", "2a", 0, 0, 0], ["U", "4j", 0.5, 0, 0.3217], ["Se", "4i", 0, 0, 0.2278], ["Se", "8l", 0, 0.2459, 0.396]], "relaxed_in": "r²SCAN+rVV10", "starting_structure": "a calculated one from the Materials Project"}, "ground_state": {"method": "r²SCAN+rVV10", "program": "dft", "energy_above_hull_meV_per_atom": 0, "magnetic_order": "antiferromagnetic", "kind_of_order_is_decided_in_this_method": false}, "notes_on_the_results": {"notes": ["In 10²¹ V/m², Vzz comes out as +13.6 (asymmetry 0.66) at U. That isn't given as a value, since the f shell may be partly filled, and this calculation can't be relied on for which of its orbitals are filled.", "At Se1, a coarser mesh of k-points changes the gradient by 8%.", "By Löwdin's projections, Se1's p orbital along the axis of Vzz holds 1.46 electrons, and the two across it 1.48 each on average; Se2's p orbital along the axis of Vzz holds 1.17 electrons, and the two across it 1.56 each on average. These counts move charge from anions to cations, so they compare only between sites with like neighbours, and to about 0.03 electron. In our tests such counts followed large changes of a gradient, but not always those of about 10%.", "At Tl, a coarser mesh of k-points may change the gradient by up to a quarter, or by 0.04 × 10²¹ V/m² where it is small.", "The remaining notes are on the crystal's structure and ground state.", "The magnetic order is undecided, since the lowest states are too close to rank with confidence.", "Spin–orbit coupling takes the ground state's density of states at the Fermi level from 0.14 to 0.21 per eV per atom."]}, "run_times": {"this_property": ["r²SCAN+rVV10 single point with electric field gradients, 2 runs (18 atoms, spin-polarised): 1.7 min (200 k-points) and 2.4 min (396 k-points) on 16 vCPUs (AMD EPYC).", "r²SCAN+rVV10 single point (18 atoms, 200 k-points, spin-polarised): 2.2 min on 16 vCPUs (AMD EPYC).", "Together these used 1.7 vCPU-hours."]}}